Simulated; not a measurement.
{"material": "amorphous Hf₅₉Al₄₁ oxynitride with 42% N", "nominal_atomic_percent": {"Al": 16.51, "Hf": 23.76, "N": 25.09, "O": 34.65}, "how_its_cells_were_made": "The learned potential PET-MAD-S 1.6 cooled 6 melts of about 98 atoms (starting temperature 4100 to 4500 K) at 91 to 99 K/ps, with its pressure corrected to DFT's, to 45% of their starting temperature, and then to 300 K in a few ps. VASP, in r²SCAN+rVV10 without spin, then relaxed each glass's atoms and volume at 0 K. Springs kept the hot anions from pairing. So fast a quench leaves more disorder than a real glass has, and the composition may really crystallise or unmix.", "cell": "Number 5 of 6. One cell's values scatter about the glass's.", "atoms_in_the_cell": {"Al": 17, "Hf": 23, "N": 25, "O": 34}, "structure": {"method": "A learned potential's quench, last relaxed in r²SCAN+rVV10 by our DFT code.", "cubic_cell_side_angstrom": 10.683, "positions_angstrom": {"Al": [[10.12, 4.23, 2.93], [1.83, 6.09, 4.32], [2.33, 4.18, 1.94], [4.67, 2.12, 6.68], [6.52, 8.96, 1.3], [2.62, 7.15, 1.66], [3.7, 6.03, 8.07], [2.31, 10.64, 4.52], [4.44, 8.94, 3.26], [0.34, 0.79, 3.02], [1.64, 3.37, 8.13], [1.36, 8.25, 6.99], [0.4, 8.46, 4.07], [8.88, 5.37, 8.88], [9.91, 8.09, 9.09], [6.56, 10.16, 6.72], [6.16, 7.79, 9.02]], "Hf": [[5.47, 2.71, 1.33], [7.68, 7.12, 6.71], [2.29, 3.24, 4.94], [8.26, 2.07, 4.57], [9.77, 3.97, 6.6], [8.25, 9.57, 3.7], [8.37, 1.31, 1.39], [5.66, 0.41, 9.52], [3.56, 8.61, 9.81], [5.49, 0.94, 4.19], [0.95, 5.82, 9.69], [2.89, 0.75, 1.52], [0.06, 2.85, 10.51], [9.51, 10.38, 6.98], [7.77, 5.85, 3.76], [5.19, 4.58, 5.11], [7.5, 2.14, 7.63], [9.16, 7.43, 1.19], [5.44, 5.97, 1.52], [4.09, 8.9, 6.52], [2.22, 0.5, 7.87], [6.11, 4.65, 8.95], [0.4, 10.54, 10.34]], "N": [[5.71, 9.11, 10.31], [7.14, 7.23, 1.63], [7.23, 6.37, 8.71], [7.33, 0.06, 5.17], [3.05, 7.69, 7.74], [0.94, 1.26, 1.35], [9.26, 0.81, 3.3], [3.88, 10.27, 8.6], [10.62, 4.13, 8.81], [0.46, 10.01, 8.18], [3.76, 0.01, 3.35], [6.71, 1.96, 2.88], [1.42, 1.84, 9.26], [9.06, 4.04, 4.51], [9.95, 8.99, 10.68], [7.93, 3.81, 8.55], [5.74, 4.41, 0.27], [7.36, 0.19, 8.2], [1.25, 4.41, 3.46], [9.68, 6.4, 10.15], [9.25, 1.88, 6.51], [2.24, 9.88, 6.14], [4.29, 2.67, 4.88], [6.04, 8.44, 7.22], [5.95, 5.02, 3.2]], "O": [[6.8, 1.67, 0.13], [6.52, 2.66, 5.88], [1.23, 4.41, 0.59], [9.24, 5.82, 7.09], [2.88, 2.3, 7.02], [4.87, 4.96, 7.27], [1.01, 7.32, 5.41], [9.97, 9.49, 5.26], [3.24, 5.23, 5.01], [4.97, 0.32, 6.24], [0.56, 7.27, 8.25], [6.09, 9.51, 3.03], [1.6, 7.31, 3.03], [9.48, 1.22, 10.35], [3.43, 2.8, 2.0], [3.39, 5.58, 1.85], [8.87, 8.54, 7.69], [2.53, 4.86, 8.63], [9.76, 8.37, 2.92], [1.44, 1.53, 4.3], [9.41, 5.78, 2.47], [5.44, 2.33, 8.29], [4.19, 8.09, 4.72], [2.38, 9.87, 0.26], [6.91, 5.53, 5.63], [4.18, 8.01, 1.76], [7.95, 9.99, 1.56], [7.89, 7.68, 4.7], [4.42, 1.19, 0.34], [4.7, 6.71, 9.47], [2.15, 7.22, 10.67], [1.05, 3.83, 6.42], [1.17, 9.92, 3.38], [9.53, 3.12, 1.62]]}}, "density": {"method": "The volume that VASP's r²SCAN+rVV10 gave after the learned potential's quench.", "known_error": "It was 4% from the measured density (root mean square) in 45 oxide glasses and dense films.", "g_per_cm3": 7.43}, "thermal_conductivity": {"method": "Calculated by the harmonic theory of Allen and Feldman, in r²SCAN+rVV10 without spin, by our plane-wave PAW DFT code. That relaxed the cell's atoms again at its volume, to 0.003 eV/Å, and found its force constants by perturbation theory, at 500 eV and Γ. They were interpolated to 4×4×4 wavevectors, with the long-ranged forces of the Born charges. A mode's diffusivity sums its couplings to the others by the heat flux, and we gave that sum's delta function a Gaussian's standard deviation of 1.3 meV, which is four spacings of the lower half of the modes. The modes have Bose–Einstein statistics, and the structure is frozen at every temperature. Anharmonicity, the long free paths of sound waves, any electrons' heat and a film's interfaces are left out.", "known_error": "It usually reads low, and it failed its check on films. For about 55 bulk oxide glasses at room temperature, it gave a median 0.8 of the measured value, and 0.65 to 1.1 for eight in ten. About a quarter of those were measured as diffusivities, which we multiplied by our own heat capacities. For 19 oxide and nitride films the median was 0.8 too, but that range was 0.5 to 1.6, and it predicted the changes between one laboratory's films no better than assuming none. In–Zn and In–Ga–Zn oxides read 0.45 to 0.75, and no oxide of Hf or Zr could be checked. Other temperatures are nearly unchecked, and the cold values can be much lower still, as Si₃N₄'s was at 100 K.", "at_300_k_w_per_m_k": 0.744, "along_x_y_and_z_at_300_k_w_per_m_k": [0.728, 0.774, 0.73], "by_temperature_w_per_m_k": {"100 K": 0.335, "150 K": 0.472, "200 K": 0.587, "250 K": 0.676, "300 K": 0.744, "400 K": 0.834, "500 K": 0.886, "600 K": 0.918}}, "dielectric_response": {"method": "Perturbation theory in r²SCAN+rVV10 by our DFT code, on a shifted 2×2×2 mesh, with the ions' part from the harmonic modes at Γ. One soft mode can dominate that part in a cell.", "known_error": "These weren't themselves checked against measurements. In 356 oxide cells both constants were a median 2% above those of a method in VASP, whose static constant erred by about 25% against measured oxides. That one was 1.6 to 1.8 times too high for five of nine films with much La or Zr, and only 0.4 to 0.6 of the four highest measured constants, those of Nb₂O₅, SrTa₂O₆, LaLuO₃ and a bismuth borate.", "electronic_dielectric_constant": 4.78, "static_dielectric_constant": 16.4, "mean_born_charges_e": {"Al": 2.84, "Hf": 4.66, "N": -2.94, "O": -2.41}}, "run_times": ["r²SCAN+rVV10 relaxation, perturbation theory with a field and Allen–Feldman sums in our DFT code (99 atoms): 703 s on 16 vCPUs (AMD EPYC)."]}